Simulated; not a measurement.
{"formula": "C5H8O3S", "space_group": "P-1", "property": "effective masses", "method": {"name": "r²SCAN+rVV10 without spin–orbit coupling or phonons, as the bare bands' conductivity masses, averaged over each edge's carriers at 300 K", "program": "The DFT code and BoltzTraP2 26.3.1"}, "notes": ["A carrier's mass is the harmonic mean over directions.", "The distance to the next band is the least at one k-point, among the states within 0.1 eV of the edge.", "Values are capped at 50 mₑ. A heavier mass is only rough, and the interpolation's noise can make it far too light.", "Coordinates of k are in the reciprocal axes of the conventional cell.", "The remaining notes are on the crystal's structure and ground state.", "In a crystal of molecules, the gap in r²SCAN+rVV10 was typically 35 to 45% narrower than by G₀W₀ in our tests."], "values": {"electron_mass_mₑ": 5.7, "electron_masses_by_direction_mₑ": {"at 26° from the normal to the ac plane": 3.6, "at 25° from a": 6.7, "at 19° from c": 10}, "electron_density_of_states_mass_mₑ": 7.5, "effective_density_of_conduction_states_at_300_K_per_cm3": 5.1e+20, "conduction_bottom_at": "near k = (0.16, −0.33, 0.48)", "distance_to_the_next_conduction_band_eV": 0.02, "hole_mass_mₑ": 10, "hole_masses_by_direction_mₑ": {"at 2° from b": 5.2, "at 25° from the normal to the bc plane": 13, "at 5° from [10−1]": "over 50"}, "hole_density_of_states_mass_mₑ": 11, "effective_density_of_valence_states_at_300_K_per_cm3": 9.3e+20, "valence_top_at": "near k = (0.22, 0.09, −0.48)", "distance_to_the_next_valence_band_eV": 0.01}, "structure": {"cell": {"a": 5.592, "b": 5.684, "c": 10.498, "alpha": 104.92, "beta": 91.83, "gamma": 107.51}, "sites": [["C", "2i", 0.081, 0.407, 0.1501], ["C", "2i", 0.1698, 0.9043, 0.6653], ["C", "2i", 0.2004, 0.756, 0.8725], ["C", "2i", 0.1948, 0.5093, 0.2953], ["C", "2i", 0.2514, 0.9776, 0.8131], ["H", "2i", 0.1018, 0.6348, 0.3555], ["H", "2i", 0.1002, 0.5746, 0.114], ["H", "2i", 0.1924, 0.2994, 0.0923], ["H", "2i", 0.2076, 0.0718, 0.6273], ["H", "2i", 0.268, 0.8291, 0.9782], ["H", "2i", 0.2575, 0.7671, 0.611], ["H", "2i", 0.3105, 0.6337, 0.826], ["H", "2i", 0.3971, 0.6103, 0.3058], ["O", "2i", 0.2292, 0.3506, 0.5104], ["O", "2i", 0.2851, 0.0801, 0.2935], ["O", "2i", 0.3462, 0.2014, 0.8756], ["S", "2i", 0.1617, 0.2537, 0.3674]], "relaxed_in": "r²SCAN+rVV10", "starting_structure": "a measured one from the Crystallography Open Database"}, "ground_state": {"method": "r²SCAN+rVV10", "program": "dft", "energy_above_hull_meV_per_atom": 195, "magnetic_order": "none"}, "notes_on_the_results": {"notes": ["Holes, whose edge lies at a point near k = (0.22, 0.09, −0.48): 5.22 mₑ at 2° from b, 12.6 at 25° from the normal to the bc plane and 50 at 5° from [10−1], with a harmonic mean of 10.3. Their density-of-states mass, with all bands and valleys, is 11.1 mₑ. At the edge's own wavevector, the next band lies 0.15 eV lower. Among the states within 0.1 eV of the edge, that vertical distance falls to about 0.01 eV.", "The remaining notes are on the crystal's structure and ground state.", "Its volume ends 6% smaller than in the measured structure from which it began. The calculation leaves out thermal and zero-point expansion."], "on_the_method": {"known_error": "We have no test on crystals of molecules or on bands as narrow as its electrons' and holes', whose masses depend strongly on the functional, and whose real carriers often hop as small polarons."}}, "run_times": {"this_property": ["r²SCAN+rVV10 single point with band energies, 5 runs (34 atoms, 32 k-points): from 4 s (bands at 2 k-points) to 16 s (bands at 320 k-points) on 16 vCPUs, summing to 59 s.", "BoltzTraP2, band interpolation and Boltzmann transport (34 atoms, 4 bands, 356 irreducible k-points): 2 s on 4 vCPUs (AMD EPYC).", "Together these used 16 vCPU-minutes."]}}